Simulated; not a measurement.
{"formula": "LiAuS", "space_group": "Fddd", "property": "surface energy and band edges", "of": {"face": "(1 1 1)", "terminations": ["half a plane of Li, with S at 0.36 Å and 3 Au at 1.26 Å beneath it as cut", "half a plane of Li, with S at 1.03 Å beneath it as cut"]}, "method": {"name": "r²SCAN on a slab", "program": "dft"}, "notes": ["The cut leaves half of one plane on each side, and a face that ends in a whole plane can have very different values.", "The cut breaks 9.7 Li–S (2.54 to 2.56 Å) and 2.4 Au–S (2.32 Å) bonds per nm², besides 4.9 Li–Au (3.01 Å) contacts, for the two new faces together.", "The slab's two sides differ, so its energy and stress are their means, and any pair of numbers is in the order of the terminations.", "The slab is bare and stoichiometric. A learned potential (PET-OMat) chose its cut and starting positions, from which r²SCAN relaxed it, with its middle held.", "The values leave out spin–orbit coupling.", "The remaining notes are on the crystal's structure and ground state.", "The gap in r²SCAN is typically 20 to 30% too narrow, by our tests.", "With spin–orbit coupling a gap in r²SCAN is usually too narrow, so it needn't be nearer the real one than the gap without."], "caution": "Some of these results are doubtful; see the notes after them.", "values": {"mean_surface_energy_J_per_m2": null, "ionisation_energy_eV": null, "electron_affinity_eV": null}, "structure": {"origin_choice": 2, "cell": {"a": 9.052, "b": 8.986, "c": 11.246}, "sites": [["Li", "16g", 0.125, 0.125, 0.4767], ["Au", "16c", 0, 0, 0], ["S", "16f", 0.125, 0.4123, 0.125]], "relaxed_in": "r²SCAN", "starting_structure": "a measured one from the Crystallography Open Database", "slab": {"atoms": 72, "thickness_A": 16.6, "surface_cell": {"a": 7.22, "b": 11.53, "gamma": 97.7}}}, "ground_state": {"method": "r²SCAN", "program": "dft", "energy_above_hull_meV_per_atom": 0, "magnetic_order": "none"}, "notes_on_the_results": {"notes": ["More than 3.5 Å below the face, neighbouring atoms move 0.5 Å against each other as the slab relaxes, so it may no longer be a piece of this crystal. So its figures are unreliable, and none is given as a value.", "The remaining notes are on the crystal's structure and ground state.", "Learned potentials relaxed some other structures of this formula and put them higher, and DFT didn't calculate them, so one may still be lower."], "on_the_method": {"known_error": "None applies, since it gives no value."}}, "run_times": {"this_property": ["The learned potential PET-OMat, first guess at the structure, which DFT may not use (12 atoms): 11 s on 4 vCPUs (AMD EPYC).", "The learned potential PET-OMat, screening and relaxations of candidate slabs, 3 runs (at most 128 atoms): from 70 s (1 face) to 12 min (12 faces) on 16 vCPUs (AMD EPYC), summing to 15 min.", "r²SCAN relaxation in a fixed cell, 2 runs (9 k-points, cell with vacuum): 49 s (24 atoms, 5 steps) and 65 s (36 atoms, 6 steps) on 4 vCPUs.", "r²SCAN relaxation in a fixed cell, 5 runs (cell with vacuum): from 35 s (48 atoms, 6 k-points, 8 steps) to 95 s (72 atoms, 6 k-points, 7 steps) on 16 vCPUs (Intel Xeon), summing to 5.8 min.", "r²SCAN single point, 6 runs: from 5 s (12 atoms, 54 k-points) to 54 s (24 atoms, 16 k-points, cell with vacuum) on 4 vCPUs, summing to 2.7 min.", "r²SCAN single point, 11 runs: from 10 s (48 atoms, 4 k-points, cell with vacuum) to 2.1 min (36 atoms, 72 k-points, cell with vacuum) on 16 vCPUs, summing to 5.3 min.", "r²SCAN single point with band energies, 3 runs (cell with vacuum): from 34 s to 92 s (both of those: 72 atoms, 6 k-points, bands at 17 k-points) on 16 vCPUs, summing to 3.3 min.", "r²SCAN single point with band energies, 2 runs (12 atoms, bands at 1 k-point): 8 s (32 k-points) and 10 s (4×4×4 k-mesh) on 4 vCPUs (Intel Xeon).", "HSE06 single point (12 atoms, 4×4×4 k-mesh): 19 s on 16 vCPUs (AMD EPYC).", "HSE06 single point, 2 runs (4 k-points, cell with vacuum): 50 s (36 atoms) and 94 s (48 atoms) on 16 vCPUs (Intel Xeon).", "Together these used 8.8 vCPU-hours.", "These runs were for 5 cuts of its faces together."]}}